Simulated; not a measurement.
{"formula": "Y3GaO6", "space_group": "Cmc2_1", "property": "barrier to an ion's migration", "of": {"ion": "Y", "charge": 3, "mechanism": "vacancy", "path": "the easiest"}, "method": {"name": "HSE06 in a supercell, on paths from nudged elastic bands in the learned potential PET-MAD", "program": "The DFT code, with UPET 0.3.1 and ASE 3.30 for the paths", "known_error": "In our tests on 21 barriers of charged defects in insulators, nearly all of them vacancies, HSE06 missed the measured one by 0.16 eV on average and was too low in 17, where r²SCAN missed by 0.13 eV; none of those had a charge of over 2, for which supercells err more."}, "notes": ["The barrier is the least energy, above the lowest form of one isolated vacancy, at which the hops that were found join into an endless path. The energy to make the vacancy, its binding to other defects, and zero-point motion are left out.", "The supercell has 80 atoms and repeats every 10.4 Å, with the crystal's lattice held. The vacancy is made by removing Y³⁺, against a uniform background charge, so no polaron goes with it. A real vacancy may take a lower charge than that. The lattice is r²SCAN's, and HSE06's own could give another barrier. The potential has no notion of charge, so its own energies may be those of another charge.", "The potential's own figures and the size corrections come from structures that the learned potential PET-MAD relaxed and DFT didn't. The potential was trained on r²SCAN, and has no notion of charge.", "Each energy has its own size correction, for the strain between the defect and its periodic copies, which the potential finds in a cell of 320 atoms. By a sum over point charges, the charge's interaction with its copies makes the barrier too high by about 1.0 eV divided by the static permittivity, which wasn't calculated.", "HSE06 samples the supercell's whole zone with one special k-point.", "An element's sites are numbered in the order in which the structure lists them.", "The search follows a limited number of forms and hops, and can miss a lower path.", "Fixed settings of the search for hops, unless a run says otherwise: BFGS relaxes the defect's forms to 0.015 eV/Å or for 150 steps, whichever comes first. Each hop is first relaxed halfway along, in up to 5 of the roomiest ways past the atoms in between. Only hops that may bear on a barrier, and a few more, get a band, by one of those ways. Another way gets one only if its middle lies below that band's top, so a lower way can be missed. A band starts with 5 to 9 images between its ends, and has springs of 1 eV/Å² and the improved tangent. FIRE moves it to 0.3 eV/Å or for 25 steps, and then, with its top image climbing and looser limits for the others, to 0.04 eV/Å or for 80 steps. A band that passes a resting place is split there. A top image that hasn't settled is then moved on its own, by BFGS. A hop is given up if its ends relax to other places, if over 0.12 eV/Å is left on its top image, or if an atom jumps over 2.2 Å between images. In a larger cell BFGS relaxes each form and saddle to 0.01 eV/Å or for 110 steps, with a saddle kept from moving along its unstable mode, or along its band if none is found. It counts as lost there if its fastest atom's distance to one of its 4 nearest neighbours changes by over 0.3 Å. Any band still running 120 minutes into the search is stopped, and so is any relaxation at 180 minutes.", "Fixed settings of the denser bands in PET-MAD: up to 12 hops that still have no saddle, and may decide the easiest path or the barrier that was asked for, get such bands from two starts, and keep the lower. Those have 7 to 35 images between their ends, whatever number the run has set, and springs of 5 eV/Å². FIRE moves them whole for up to 250 steps, and only then do their top images climb, by BFGS. They are given up 220 minutes into the search, and in this potential the search's other two limits on time are 180 minutes longer than usual.", "Fixed settings of DFT's correction of a hop: it takes up to 10 quasi-Newton steps, which start from the potential's force constants and move no atom over 0.2 Å. They end once the next is predicted to change the energy by under 0.02 eV, or 0.06 after the last that is allowed, and that change is added. A saddle whose first forces reach 0.15 eV/Å (rms) is also tested by a step off it, if any step is left. HSE06 takes its own such steps after the semilocal functional's, from that one's geometry and force constants wherever it has settled the cell.", "The remaining notes are on the crystal's structure and ground state.", "The gap in r²SCAN is typically 20 to 30% too narrow, by our tests."], "caution": "Some of these results are doubtful; see the notes after them.", "values": {"barrier_eV": 1.8, "path_crosses_the_crystal": "along c", "hops_calculated_in_DFT": [{"between": "Y2 and Y2", "length_Å": 3.57, "direction": "in the bc plane", "saddle_above_the_lowest_form_eV": 1.8}], "neighbours_of_the_moving_ion": {"at_the_limiting_saddle": "4 O at 2.00 to 2.33 Å, 2 more O at 2.96 Å and 2 Ga at 3.00 to 3.38 Å", "nearest_other_atom_there": "Y at 3.23 Å", "nearest_O_there_had_they_not_moved": "1.68 to 2.38 Å", "nearest_O_when_it_is_on_its_lattice_site": "7 at 2.19 to 2.56 Å"}, "size_correction_in_the_barrier_eV": -0.1, "by_the_learned_potential_alone": {"barrier_eV": 1.83, "energies_along_the_limiting_hop_without_size_correction_eV": [0.0, 0.3, 1.25, 1.92, 1.62, 1.76, 1.14, 0.32, 0.01], "limiting_hop_bows_by_Å": 0.7}}, "structure": {"cell": {"a": 8.845, "b": 11.095, "c": 5.403}, "sites": [["Y", "4a", 0, 0.1023, 0], ["Y", "8b", 0.1933, 0.3946, 0.0466], ["Ga", "4a", 0, 0.3068, 0.5785], ["O", "4a", 0, 0.2849, 0.2419], ["O", "4a", 0, 0.4601, 0.7219], ["O", "8b", 0.1575, 0.2361, 0.7564], ["O", "8b", 0.1604, 0.0166, 0.2742]], "relaxed_in": "r²SCAN", "starting_structure": "a calculated one from the Materials Project"}, "ground_state": {"method": "r²SCAN", "program": "dft", "energy_above_hull_meV_per_atom": 1, "magnetic_order": "none"}, "notes_on_the_results": {"notes": ["As the potential relaxes it, without DFT, the vacancy is lowest at Y2. It is 0.76 eV higher at Y1.", "In the potential, and before any correction for the cell's size, the limiting hop has a resting place on the way, 0.31 eV below the saddle.", "For comparison, r²SCAN by the DFT code puts the limiting saddle 1.84 eV above the same form of the vacancy, with the same correction for the cell's size, where HSE06 has 1.80.", "On the vacancy as r²SCAN had relaxed it, HSE06 found forces of 0.08 eV/Å (rms), for which the change from relaxing, under 0.02 eV, was only estimated. On the saddle as r²SCAN had relaxed it, HSE06 found forces of 0.08 eV/Å (rms), and took 1 step, which moved atoms by up to 0.08 Å.", "Of 9 candidate hops, the potential has a finished band for 8. The search dropped 1 of the 9 beforehand, for lying over about 5 eV halfway or for sliding to another resting place. With no correction for the cell's size, it has the limiting hop's top at 1.92 eV. The lowest hops that this calculation left to the potential are one from Y2 to Y2, of 3.42 Å along a, with its top at 2.95 eV; one from Y2 to Y1, of 3.67 Å, at 2.96 eV; one from Y2 to Y1, of 4.01 Å, at 3.35 eV.", "The limiting hop has another hump, at 1.76 eV in the potential, which DFT didn't calculate, so the barrier may be higher.", "HSE06's barrier was sought only for the easiest path. In the semilocal functional, the easiest path takes 1.84 eV, and joining hops into one network in all three directions takes 3.18 eV, by a calculation that rests partly on structures which only the potential relaxed.", "In the supercell the potential has 1.92 eV for the saddle that limits its own easiest path, and on the same structures, with no atom moved, a second potential, PET-OMat, has 1.98 eV."]}, "run_times": {"this_property": ["HSE06 single point, 4 runs: from 29 s (20 atoms, 3×3×3 k-mesh) to 51 s (79 atoms, 1 k-point, charged cell) on 16 vCPUs (AMD EPYC), summing to 2.8 min.", "r²SCAN single point, 6 runs: from 9 s (20 atoms, 3×3×3 k-mesh) to 29 s (79 atoms, 1 k-point, charged cell) on 4 vCPUs (AMD EPYC), summing to 2.2 min.", "The learned potential PET-MAD, relaxations and nudged elastic bands for a vacancy's hops, then single points of the smaller cell in PET-OMat (79 atoms, at least 8 paths, minima and saddles relaxed again with 319 atoms): 9.6 min on 16 vCPUs (AMD EPYC).", "The learned potential PET-MAD, finite-difference Hessian to precondition DFT's steps, 2 runs (79 atoms): 1.7 to 1.8 min each on 4 vCPUs (AMD EPYC).", "r²SCAN single point, 2 runs (79 atoms, 1 k-point, charged cell): 29 to 30 s each on 4 vCPUs (AMD EPYC).", "Together these used 3.8 vCPU-hours."]}}